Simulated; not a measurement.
{"formula": "Cu2In2TeS3", "space_group": "C2", "property": "Pockels effect", "method": {"name": "r²SCAN perturbation theory for χ⁽²⁾, the Raman tensors, the Born charges and the vibrations at Γ, in a clamped cell at 0 K and at low optical frequency", "program": "The DFT code, with our own scripts for combining those by Veithen, Gonze and Ghosez's formula", "known_error": "The error of these figures isn't known, since our tests against measurement counted no such run."}, "notes": ["Copper's filled 3d levels lie too high in r²SCAN, which often makes the gap far too narrow, so the electrons' response may be several times too large.", "The values leave out spin–orbit coupling.", "The remaining notes are on the crystal's structure and ground state.", "r²SCAN puts Cu's and Ag's filled d levels too high, so such a compound's gap is typically 0.6 to 1.1 eV too narrow, and can close."], "caution": "Some of these results are doubtful; see the notes after them.", "values": {"largest_r_pm_per_V": null, "largest_n3r_pm_per_V": null, "largest_n3r_over_the_permittivity_along_the_field_pm_per_V": null}, "structure": {"cell": {"a": 12.778, "b": 5.715, "c": 5.678, "beta": 116.22}, "sites": [["Cu", "4c", 0.1382, 0, 0.415], ["In", "4c", 0.1297, 0.4597, 0.8648], ["Te", "2a", 0, 0.7695, 0], ["S", "2b", 0, 0.1974, 0.5], ["S", "4c", 0.2498, 0.7282, 0.7255]], "relaxed_in": "r²SCAN", "starting_structure": "a calculated one from the Open Quantum Materials Database"}, "ground_state": {"method": "r²SCAN", "program": "dft", "energy_above_hull_meV_per_atom": 29, "magnetic_order": "none"}, "notes_on_the_results": {"notes": ["This run failed a check, so its figures are only in these notes, as calculated, and aren't given as values. In r²SCAN the least direct gap is only 0.34 eV, under our limit of 0.7 eV, below which a response of third order depends strongly on the gap, and may not be converged.", "The electrons' response keeps r²SCAN's own gap, which is about 0.3 eV on its k-mesh, though a mesh can miss the band edges. The cell is clamped, as above its acoustic resonances, so the part that a piezoelectric strain adds is left out.", "r in pm/V, with its electrons' and its ions' parts in brackets, and x along a, y along b and z normal to both: r₆₁ = −2.69 (−1.63, −1.06), r₂₂ = +2.52 (+2.06, +0.45), r₁₂ = −1.41 (−1.67, +0.26), r₅₂ = +1.02 (+0.24, +0.78), r₄₁ = +0.79 (+0.23, +0.56), r₆₃ = +0.70 (+0.23, +0.47), and the other independent entries are smaller.", "The largest coefficient for any polarisation of the light and direction of the field is 2.97 pm/V, for light polarised at θ = 80° from z and φ = 128° from x, and a field at θ = 75° from z and φ = −164° from x. The clamped permittivity along that field is 13.3.", "Of that coefficient, taken as positive, the electrons give +1.76 pm/V and the ions +1.21. The ions' largest parts come from the vibrations at 239 cm⁻¹ (+1.51 pm/V, with its kinetic energy 77% on S and 16% on Cu), 294 cm⁻¹ (−0.49 pm/V, with 96% on S) and 178 cm⁻¹ (+0.40 pm/V, with 49% on Te and 47% on In).", "The electrons' refractive index n at low frequency is 3.159 for light polarised at θ = 79° from z and φ = 180° from x; 3.196 along b; 3.198 at θ = 11° from z and φ = 0° from x (x lies along a, and z is normal to a and b). A field E changes the refractive index n by −n³rE/2.", "The product n³r reaches 95.6 pm/V, for about the same light and field as r.", "The ratio of n³r to the clamped permittivity along the field reaches 7.20 pm/V, for about the same light and field as r."]}, "run_times": {"this_property": ["r²SCAN DFPT Raman tensors and χ⁽²⁾ with their ground state (8 atoms, 4×4×4 k-mesh, 8×8×8 k-mesh for the density and further k-points of its own for the field's response): 26 min on 16 vCPUs (AMD EPYC).", "r²SCAN DFPT Γ-point phonons, permittivity and Born charges with their ground state (8 atoms, 200 k-points, 9×9×9 k-mesh for the density and further k-points of its own for the field's response): 3.7 min on 16 vCPUs (AMD EPYC).", "Together these used 7.8 vCPU-hours."]}}